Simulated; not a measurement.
{"formula": "Ba3ZnNb2O9", "space_group": "P-3m1", "property": "electric field gradients and quadrupole couplings", "method": {"name": "r²SCAN", "program": "dft", "known_error": "In our tests on 74 crystals, 83 quadrupole couplings of various elements lay typically 10% from the measured ones, and within 25% four times in five, though small ones can be far off."}, "notes": ["The gradients are for atoms at rest. Vzz is the tensor's principal value of largest size. A coupling is the size of eQVzz/h, for the isotope's tabulated quadrupole moment Q (Stone, IAEA, INDC(NDS)-0833, 2021). A site's number counts its element's sites in the structure's order.", "The remaining notes are on the crystal's structure and ground state.", "In a wide-gap oxide of Ti, V, Nb, Ta, Mo or W, the gap in r²SCAN is typically 0 to 15% below the measured edge of absorption, by our tests."], "values": {"sites": {"Ba1": {"Vzz_1e21_V_per_m2": -0.36, "asymmetry": 0.0, "isotope": "137Ba", "quadrupole_coupling_size_MHz": 2.05, "highest_NQR_line_MHz": 1.03}, "Ba2": {"Vzz_1e21_V_per_m2": 0.45, "asymmetry": 0.0, "isotope": "137Ba", "quadrupole_coupling_size_MHz": 2.55, "highest_NQR_line_MHz": 1.28}, "Zn": {"Vzz_1e21_V_per_m2": -0.43, "asymmetry": 0.0, "isotope": "67Zn", "quadrupole_coupling_size_MHz": 1.26, "highest_NQR_line_MHz": 0.377}, "Nb": {"Vzz_1e21_V_per_m2": 0.89, "asymmetry": 0.0, "Vzz_axis": "along c", "isotope": "93Nb", "quadrupole_coupling_size_MHz": 6.89, "highest_NQR_line_MHz": 1.15}, "O1": {"Vzz_1e21_V_per_m2": 1.86, "asymmetry": 0.05, "isotope": "17O", "quadrupole_coupling_size_MHz": 1.15, "highest_NQR_line_MHz": 0.346}, "O2": {"Vzz_1e21_V_per_m2": 1.7, "asymmetry": 0.03, "isotope": "17O", "quadrupole_coupling_size_MHz": 1.05, "highest_NQR_line_MHz": 0.316}}}, "structure": {"cell": {"a": 5.789, "c": 7.11}, "sites": [["Ba", "1a", 0, 0, 0], ["Ba", "2d", "1/3", "2/3", 0.3353], ["Zn", "1b", 0, 0, 0.5], ["Nb", "2d", "1/3", "2/3", 0.8227], ["O", "3e", 0.5, 0, 0], ["O", "6i", 0.1722, 0.8278, 0.6757]], "relaxed_in": "r²SCAN", "starting_structure": "a calculated one from the Materials Project"}, "ground_state": {"method": "r²SCAN", "program": "dft", "energy_above_hull_meV_per_atom": 0, "magnetic_order": "none"}, "notes_on_the_results": {"notes": ["By Löwdin's projections, Nb's d orbitals hold 3.09 electrons, and dxy + dx²−y² − (dxz + dyz)/2 − dz² is +0.01, with z along the axis of Vzz. These counts move charge from anions to cations, so they compare only between sites with like neighbours, and to about 0.03 electron. A positive imbalance makes Vzz more positive, but uneven p orbitals, which aren't counted, often outweigh it."]}, "run_times": {"this_property": ["r²SCAN single point with electric field gradients (15 atoms, 243 k-points): 7 s on 4 vCPUs (AMD EPYC).", "r²SCAN single point (15 atoms, 243 k-points): 10 s on 4 vCPUs (AMD EPYC).", "Together these used 68 vCPU-seconds."]}}